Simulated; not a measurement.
{"step": "CH3CH(CH3)NC(CH2)NCH(CH2)CH2* → CH3C(CH3)NC(CH2)NCH(CH2)CH2* + H*", "face": "NiSi(010)", "about": "Part of a network of reactions for the thermal atomic layer deposition of NiSi on itself. The slab was cut from the crystal at rev-vdW-DF2's lattice (a = 5.156, b = 3.364, c = 5.600 Å), and is 6.7 Å thick, with its lowest 40% of atoms held and Ni and Si outermost. In rev-vdW-DF2 its surface energy is 16% above that of the lowest face that was tried, (111), at chemical potentials midway between those of the film's equilibria with its two neighbouring solids. In rev-vdW-DF2's tests of this slab with Cl, CO and an adatom, a finer k-mesh than the energies' moved an energy of adsorption by up to 0.01 eV (0.9%), a wider cell (where the site was the same) by 0.05 eV (3.9%), and more held layers by 0.03 eV (2.3%), where the percentages are of those energies' mean size. Large adsorbates in the wide cell also shift the top atoms sideways, by up to 0.5 Å, which those tests don't cover. ", "method": "Plane-wave PAW DFT in our DFT code. rev-vdW-DF2 made the structures and vibrations, from starts that learned potentials proposed, and r²SCAN+rVV10, optB88-vdW and RPBE are single points on those structures. optB88-vdW is close kin to rev-vdW-DF2, so their agreement shows little, and RPBE has no dispersion, so it binds large fragments too weakly. A star marks what is adsorbed. Each fragment is alone in its cell on a clean face, where a film that grows is crowded and rough. Energies are electronic, with no zero-point energy unless they say so. The slab is Ni60Si60, with its lowest 48 atoms held, in a cell of 1.73 nm² by 27.5 Å, with a dipole correction. Its k-mesh is 2×2 shifted for structures and 3×3 shifted for energies, which are extrapolated from a Gaussian smearing of 0.2 eV. Each energy had a search for lower electronic states. rev-vdW-DF2's also tested for a magnet, and the other methods have spin only where it found one. Wavenumbers are with the slab held still, so by the reduced mass the stretch of a bond to one of its atoms is too low, by up to about half where that atom is much the lighter. Reactants and products are each at their lowest found, and apart, from runs that aren't among those timed here. Atoms count as bonded within 1.22 times the sum of their covalent radii plus 0.1 Å, and hollows of different stacking aren't told apart.", "search": "The learned potential PET-MAD began 18 scans and 40 guesses with the bonds half made, and refined the lowest, which it also tried at 24 other places. Another learned potential climbed from 32 copies of the lowest tops. DFT tried 3 of the lowest paths, and a lower one may exist. Moves between sites and conformers are taken to be faster than the step. One calculator jumped between all these structures, which is the likely cause of any warning on its trajectory's energy.", "known_errors": ["Against 15 barriers of small molecules on Ru, Rh, Ir and NiAl, derived from measurements (three are those of functionals that match molecular beams, one of them RPBE), the mean absolute error was 0.41 eV (46% of the mean size) in rev-vdW-DF2, 0.50 (55%) in r²SCAN+rVV10, 0.35 (39%) in optB88-vdW and 0.16 (18%) in RPBE. On average rev-vdW-DF2 put the 7 from the gas 0.56 eV (77%) too low, the 5 splittings on the surface 0.29 eV (31%) too low and the 3 recombinations 0.28 eV (22%) too high. In rev-vdW-DF2, 29 differences between them of over 0.2 eV (0.87 on average) were 58% off, and 86% had the right sign. So rev-vdW-DF2 missed our pass mark (0.2 eV and 25%, with differences under 50% off and 85% right in sign). RPBE met it. Trends between faces are barely tested. No measured case had a halogen, a precursor or a large ligand, or was on Mo or a silicide.", "A random 162 steps were searched again on PET-MAD alone, about three times as hard and from another seed. In rev-vdW-DF2 its top was over 0.1 eV lower (about 14% of a typical barrier) in 24, and that much higher in 11. Only 10 of the lower ones were converged saddles that lead to the products, and those were at most 0.5 eV lower.", "As a test of the program alone, VASP made r²SCAN+rVV10 single points on the same structures for 1099 steps of smaller fragments without spin. Its barriers differed from our DFT code's by a mean 0.004 eV (0.6% of their mean size), and by at most 0.03."], "outcome": "The top is a saddle that was converged on DFT's forces, with a negative curvature along its mode. DFT relaxations from its two sides gave the structures before and after it. Those could stop at 0.05 eV/Å, so either may be a shelf and no true minimum.", "top_above_the_reactants_eV": {"rev-vdW-DF2": 1.01, "r²SCAN+rVV10": 1.07, "optB88-vdW": 1.04, "RPBE": 0.98, "range": "0.09 eV, 9% of their mean size (0.06 eV without RPBE)"}, "reaction_energy_eV": {"rev-vdW-DF2": 0.26, "r²SCAN+rVV10": 0.15, "optB88-vdW": 0.28, "signs": "agree"}, "rates": {"about": "By transition-state theory, at kT/h over the highest in free energy of the top and the two sides, with no tunnelling, diffusion or count of equivalent paths. Where two fragments meet, a constant is per site, and is to be multiplied by both coverages. The adsorbate's atoms vibrate harmonically on a rigid slab, with imaginary modes and those under 50 cm⁻¹ raised to that, which understates the entropy of what is loosely bound.", "°C": [200, 300, 400], "forward": {"rev-vdW-DF2_zero_point_change_to_the_top_eV": -0.17, "rev-vdW-DF2_prefactor_over_the_top_at_300_°C_per_s": "2.2e+13", "log10_rate_constant_per_s": {"rev-vdW-DF2": [4.3, 6.0, 7.2], "r²SCAN+rVV10": [3.7, 5.5, 6.7], "optB88-vdW": [4.0, 5.7, 7.0], "RPBE": [4.6, 6.2, 7.4], "range": [0.9, 0.7, 0.7], "range_without_RPBE": [0.6, 0.5, 0.5]}}, "backward": {"rev-vdW-DF2_zero_point_change_to_the_top_eV": -0.03, "rev-vdW-DF2_prefactor_over_the_top_at_300_°C_per_s": "9.5e+13", "log10_rate_constant_per_s": {"rev-vdW-DF2": [6.3, 7.7, 8.7], "r²SCAN+rVV10": [4.4, 6.2, 7.4], "optB88-vdW": [6.1, 7.6, 8.6], "RPBE": [10.4, 11.1, 11.6], "range": [6.0, 4.9, 4.2], "range_without_RPBE": [1.9, 1.5, 1.3]}}}, "in_rev-vdW-DF2": {"apart": {"CH3CH(CH3)NC(CH2)NCH(CH2)CH2*": "C to 1 Ni (×2); N to 1 Si (×2); C to 1 Si", "CH3C(CH3)NC(CH2)NCH(CH2)CH2*": "C to 1 Ni (×2); N to 1 Si (×2); C to 1 Si (×2)", "H*": "H to 1 Si"}, "along_the_path": {"before": {"eV_against_the_top_on_the_structures_mesh": -1.01, "parting_C15–H16_Å": 1.13, "bonded": "C to 1 Ni (×2); N to 1 Si (×2); C to 1 Si"}, "top": {"eV_against_the_top_on_the_structures_mesh": 0.0, "parting_C15–H16_Å": 2.38, "bonded": "C to 1 Ni (×2); N to 1 Si (×2); C to 1 Si; H to 1 Ni"}, "after": {"eV_against_the_top_on_the_structures_mesh": -0.32, "parting_C15–H16_Å": 3.41, "bonded": "C to 1 Ni (×2); N to 1 Si (×2); C to 1 Si; H to 2 Ni"}}, "at_the_top": {"bonds_to_the_slab_Å": {"C1–Ni(s)": [2.2], "N5–Si(s)": [1.8], "C8–Si(s)": [1.92], "C11–Ni(s)": [2.02], "N14–Si(s)": [1.85], "H16–Ni(s)": [1.53]}, "own_bonds_Å": {"C1–C4": 1.39, "C4–N5": 1.36, "N5–C6": 1.49, "C6–C8": 1.54, "C6–C11": 1.53, "C4–N14": 1.46, "N14–C15": 1.31, "C15–C17": 1.49, "C15–C21": 1.5}, "bader_charge_e": -2.02, "bader_charges_e": {"C1": -0.11, "C4": 0.69, "N5": -1.4, "C6": 0.34, "C8": -0.64, "C11": -0.2, "N14": -1.41, "C15": 0.6, "C17": 0.01, "C21": 0.02}, "work_function_eV": {"clean": 5.02, "with_it": 3.98}, "d_band_centre_of_the_bonded_atoms_when_clean_eV": -1.77, "largest_move_of_a_slab_atom_Å": 0.41, "wavenumbers_cm-1": "98i 71 96 126 146 154 169 180 220 250 261 282 310 346 369 391 401 429 455 463 488 554 602 618 655 688 694 709 805 830 869 891 904 938 962 982 1014 1025 1027 1064 1110 1130 1162 1223 1251 1259 1291 1339 1345 1367 1389 1398 1403 1409 1413 1438 1496 1521 1684 2838 2900 2927 2929 2933 2966 2969 2997 3015 3027 3057 3059 3159", "structure_Å": "C1 0.00 0.00 2.22; H2 -0.89 -0.57 2.47; H3 0.09 0.99 2.68; C4 1.16 -0.66 1.83; N5 1.39 -1.98 1.59; C6 0.64 -3.06 2.28; H7 0.69 -2.82 3.36; C8 -0.85 -3.17 1.90; H9 -1.20 -4.17 2.19; H10 -1.46 -2.46 2.49; C11 1.41 -4.35 2.00; H12 2.36 -4.35 2.55; H13 0.82 -5.22 2.32; N14 2.32 0.22 1.65; C15 3.24 0.29 2.57; H16 4.71 -1.15 1.38; C17 4.16 1.47 2.59; H18 4.09 2.07 1.68; H19 3.85 2.11 3.43; H20 5.20 1.17 2.78; C21 3.21 -0.59 3.78; H22 4.19 -0.57 4.28; H23 2.46 -0.21 4.49; H24 2.95 -1.62 3.52; Ni(s) -0.22 0.60 0.11; Si(s) 2.08 -2.61 0.05; Si(s) -1.41 -2.91 0.08; Ni(s) 1.99 -4.84 0.13; Si(s) 2.05 0.92 -0.05; Ni(s) 5.55 -1.15 0.09"}}, "notes": ["Whatever has over nine atoms other than H is in a wider cell than the rest. Each energy is taken against its own cell's clean slab."], "run_times": ["a search for a fragment's poses with the learned potential PET-MAD (144 atoms): 1,883 s on 16 vCPUs (AMD EPYC).", "a search for a step's saddles with the learned potential PET-MAD (144 atoms): 1,948 s on 16 vCPUs (AMD EPYC).", "rev-vdW-DF2 search for a saddle and its ends in our DFT code, with the learned potential PET-MAD choosing the steps (144 atoms): 1,734 s on 16 vCPUs (AMD EPYC).", "rev-vdW-DF2 relaxation of a slab in our DFT code (120 atoms): 128 s on 16 vCPUs (Intel Xeon).", "rev-vdW-DF2 single point on a slab in our DFT code, with a search for lower electronic states, 2 runs (120 atoms): 47 to 2,034 s each on 16 vCPUs (AMD EPYC, Intel Xeon).", "r²SCAN+rVV10 single point on a slab in our DFT code, with a search for lower electronic states, 2 runs (120 to 144 atoms): 302 to 1,125 s each on 16 vCPUs (AMD EPYC, Intel Xeon).", "optB88-vdW single point on a slab in our DFT code, with a search for lower electronic states, 2 runs (120 to 144 atoms): 124 to 143 s each on 16 vCPUs (AMD EPYC).", "RPBE single point on a slab in our DFT code, with a search for lower electronic states, 2 runs (120 to 144 atoms): 61 to 171 s each on 16 vCPUs (AMD EPYC, Intel Xeon).", "searches for saddles and their ends with a learned potential, and not DFT (144 atoms): 18 s on one shared H100.", "a run of our DFT code that needed more memory (144 atoms): 548 s on 16 vCPUs (AMD EPYC).", "rev-vdW-DF2 single point on a slab in our DFT code, with a search for lower electronic states (144 atoms): 301 s on 32 vCPUs (AMD EPYC).", "rev-vdW-DF2 force constants of an adsorbate by finite differences in our DFT code, 4 runs (144 atoms): 1,568 to 6,495 s each on 16 vCPUs (Intel Xeon)."]}